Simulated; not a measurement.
{"formula": "Rb3AgMn2Cl9", "space_group": "P-3m1", "property": "magnetic ordering temperature, exchange couplings and magnons", "method": {"name": "r²SCAN linear response, with a classical Monte Carlo", "program": "The DFT code and UppASD 6.0.2"}, "notes": ["The spins are turned slightly, with all the electrons free to relax, and the energy is mapped on E = −Σ J e·e over pairs of unit vectors, so a positive J favours parallel spins.", "The response leaves out the U with which the crystal was relaxed.", "The Curie–Weiss temperature is much rougher than an ordering temperature, and can have the wrong sign where couplings compete.", "A coupling's neighbours are the number of such pairs that an atom of its first site has, on average.", "The remaining notes are on the crystal's structure and ground state.", "r²SCAN+U+rVV10 can choose the wrong magnetic order, or give one to a crystal that really has none."], "caution": "Some of these results are doubtful; see the notes after them.", "structure": {"cell": {"a": 7.102, "c": 8.724}, "sites": [["Rb", "1a", 0, 0, 0], ["Rb", "2d", "1/3", "2/3", 0.339], ["Ag", "1b", 0, 0, 0.5], ["Mn", "2d", "1/3", "2/3", 0.8335], ["Cl", "3e", 0.5, 0, 0], ["Cl", "6i", 0.1709, 0.8291, 0.6746]], "relaxed_in": "r²SCAN+U+rVV10 (U = 1.7 eV on Mn)", "starting_structure": "a calculated one from the Alexandria database"}, "values": {"curie_temperature_K": 329, "mean_field_temperature_K": 412, "curie_weiss_temperature_K": 412, "model_keeps_the_order": true, "magnon_bandwidth_meV": 71, "spin_wave_stiffness_meV_Å2": 345, "exchange_stiffness_pJ_per_m": 3.3, "mean_spins_with_what_they_induce_μB": {"Mn": 4.5}, "chief_couplings": [{"pair": "Mn–Mn", "distance_Å": 5.02, "neighbours": 3, "J_meV": 14.2}, {"pair": "Mn–Mn", "distance_Å": 7.1, "neighbours": 6, "J_meV": 4.5}, {"pair": "Mn–Mn", "distance_Å": 7.12, "neighbours": 3, "J_meV": 7.7}, {"pair": "Mn–Mn", "distance_Å": 10.06, "neighbours": 3, "J_meV": 5.7}, {"pair": "Mn–Mn", "distance_Å": 11.23, "neighbours": 6, "J_meV": -0.48}]}, "ground_state": {"method": "r²SCAN+U+rVV10", "program": "dft", "energy_above_hull_meV_per_atom": 2, "magnetic_order": "ferromagnetic"}, "notes_on_the_results": {"notes": ["An oxide or a halide without a gap is often a false metal, whose couplings can be far from the real crystal's.", "In this calculation it is a metal. The moment on Ag (0.11 μB) counts as induced, and not as a spin. Induced moments are by Hirshfeld's partitioning.", "All of one atom's couplings add up to: Mn +106 meV. The model fades them out between 12 and 24 Å, and each sum is of the faded ones, though the chief couplings are given whole.", "In the model this order is stable against every small turn, so no spiral, canting or other order lies lower.", "The magnons are from linear spin-wave theory without anisotropy. The higher magnons would be broadened by the electrons' spin flips.", "The response is on a k-mesh of 288 points, with a smearing of 0.1 eV.", "A metal's distant couplings converge slowly. In our test on 142 metals of up to 16 atoms, by the force theorem, a k-mesh 1.5 times as fine, with the couplings faded out by 36 Å, changed the mean-field temperature by a median 1%. It changed those stiffnesses and magnon speeds that we would give as values by a median 3%, and one in ten by over 14%, and it reversed the order's stability against small turns in 9 of the metals.", "The remaining notes are on the crystal's structure and ground state.", "The Mn ions lie on a symmetry axis and, by a rough count from the net moment, may have their d level partly filled, and no run started from a Jahn–Teller distortion that alternates from ion to ion. So r²SCAN+U+rVV10 could have missed a gap that needs such a distortion, or an order of the orbitals or charges.", "The ground state's Fermi level lies about 0.5 eV below a gap of about 2.7 eV, with 1 hole between them for every 15 atoms.", "The crystal comes out as a metal with its U, which suits insulators: a U favours moments, and an order of charges or orbitals that would open a gap can be missed."]}, "run_times": {"this_property": ["r²SCAN single point (15 atoms, 36 k-points, spin-polarised, light settings): 34 s on 4 vCPUs (Intel Xeon).", "r²SCAN single point with exchange couplings (15 atoms, 288 k-points, spin-polarised): 16 min on 4 vCPUs (Intel Xeon).", "UppASD, classical Heisenberg Monte Carlo temperature scan with the model's ground state and spin waves (2 spins and 304 couplings per cell, supercells of some thousands of spins): 2.7 min on 2 vCPUs (AMD EPYC).", "Together these used 71 vCPU-minutes."]}}